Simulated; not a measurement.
{"formula": "Cs2OsO2Br4", "space_group": "I4/mmm", "property": "effective masses", "method": {"name": "r²SCAN+rVV10 without spin–orbit coupling or phonons, as the bare bands' conductivity masses, averaged over each edge's carriers at 300 K", "program": "The DFT code and BoltzTraP2 26.3.1", "known_error": "We have no test on the edges of a gap that may lie between d levels, whose masses depend strongly on the functional."}, "notes": ["A carrier's mass is the harmonic mean over directions.", "The distance to the next band is the least at one k-point, among the states within 0.1 eV of the edge.", "Values are capped at 50 mₑ. A heavier mass is only rough, and the interpolation's noise can make it far too light.", "Coordinates of k are in the reciprocal axes of the conventional cell.", "The remaining notes are on the crystal's structure and ground state.", "The gap in r²SCAN+rVV10 is typically 20 to 30% too narrow, by our tests."], "structure": {"cell": {"a": 7.44, "c": 10.169}, "sites": [["Cs", "4d", 0, 0.5, 0.25], ["Os", "2a", 0, 0, 0], ["O", "4e", 0, 0, 0.1705], ["Br", "8h", 0.2433, 0.2433, 0]], "relaxed_in": "r²SCAN+rVV10", "starting_structure": "a calculated one, made by putting other elements into a structure from the Materials Project or the Crystallography Open Database and relaxing it with the learned potential PET-OMat"}, "values": {"electron_mass_mₑ": 0.94, "electron_masses_by_direction_mₑ": {"in the ab plane": 0.63, "along c": "over 50"}, "electron_density_of_states_mass_mₑ": 2.6, "effective_density_of_conduction_states_at_300_K_per_cm3": 1e+20, "conduction_bottom_at": "zone-boundary point k = (0.5, 0.5, 0)", "distance_to_the_next_conduction_band_eV": 0.05, "hole_mass_mₑ": 2.5, "hole_masses_by_direction_mₑ": {"in the ab plane": 1.7, "along c": "over 50"}, "hole_density_of_states_mass_mₑ": 5.3, "effective_density_of_valence_states_at_300_K_per_cm3": 3e+20, "valence_top_at": "zone-boundary point k = (0.5, 0.5, 0)", "distance_to_the_next_valence_band_eV": 0.86}, "ground_state": {"method": "r²SCAN+rVV10", "program": "dft", "energy_above_hull_meV_per_atom": 33, "magnetic_order": "none"}, "notes_on_the_results": {"notes": ["Electrons, whose edge lies at the zone-boundary point k = (0.5, 0.5, 0): 0.63 mₑ in the ab plane and 110 along c, with a harmonic mean of 0.94. Their density-of-states mass, with all bands and valleys, is 2.58 mₑ. At the edge's own wavevector, the next band lies 0.14 eV higher. Among the states within 0.1 eV of the edge, that vertical distance falls to about 0.05 eV.", "Holes, whose edge lies at the zone-boundary point k = (0.5, 0.5, 0): 1.67 mₑ in the ab plane and 120 along c, with a harmonic mean of 2.49. Their density-of-states mass, with all bands and valleys, is 5.27 mₑ. At the edge's own wavevector, the next band lies 1.12 eV lower. Among the states within 0.1 eV of the edge, that vertical distance falls to about 0.86 eV."]}, "run_times": {"this_property": ["r²SCAN+rVV10 single point with band energies, 2 runs (9 atoms, 45 k-points): 10 s (bands at 27 k-points) and 12 s (bands at 16 k-points) on 4 vCPUs (Intel Xeon).", "r²SCAN+rVV10 single point with band energies, 4 runs (9 atoms, 45 k-points): from 11 s (bands at 125 k-points) to 14 s (bands at 320 k-points) on 16 vCPUs (Intel Xeon), summing to 50 s.", "BoltzTraP2, band interpolation and Boltzmann transport (9 atoms, 5 bands, 322 irreducible k-points): 9 s on 4 vCPUs (AMD EPYC).", "Together these used 15 vCPU-minutes."]}}